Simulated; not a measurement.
{"formula": "Ba2BiInSe5", "space_group": "Cmc2_1", "property": "the gap in a hybrid made for molecules, with unscreened exchange at long range", "method": {"name": "a long-range corrected hybrid, starting from the crystal as relaxed in r²SCAN+rVV10", "program": "dft", "settings": {"hybrid": "LC-wPBE"}, "run_in": "LC-ωPBE", "as_run": ["The DFT code calculated the crystal as relaxed in r²SCAN+rVV10, with no atom moved, in LC-ωPBE, which has no exact exchange at short range and 100% at long range, on PBE."], "in_general": "CAM-B3LYP (Yanai et al., 2004) and LC-ωPBE (Vydrov and Scuseria, 2006) lack a crystal's screening. Spin–orbit coupling and zero-point motion are left out. Allowing for those, in our tests CAM-B3LYP's gaps were 1 to 3 eV too wide in semiconductors and main-group oxides, and LC-ωPBE's 4 to 5, reaching 5 and 7 with partly filled d shells. CAM-B3LYP was within about 1 eV in alkali halides and alkaline-earth fluorides. The DFT code gives the levels and the moments. Our own scripts find the band edges, taking levels between the k-mesh's points from a like hybrid of shorter range.", "caveats": ["Spin–orbit coupling, which is left out, may narrow this gap. In our tests on 266 insulators with bismuth, pooled over methods from PBE and r²SCAN to hybrids and G₀W₀, it took 0.45 eV off the gap in the median, and up to 1.7."]}, "notes": ["The DFT code calculated the crystal as relaxed in r²SCAN+rVV10, with no atom moved, in LC-ωPBE, which has no exact exchange at short range and 100% at long range, on PBE."], "structure": {"cell": {"a": 4.325, "b": 19.093, "c": 13.23}, "sites": [["Ba", "4a", 0, 0.1134, 0], ["Ba", "4a", 0, 0.129, 0.3735], ["Bi", "4a", 0, 0.2163, 0.6632], ["In", "4a", 0, 0.442, 0.2438], ["Se", "4a", 0, 0.045, 0.6322], ["Se", "4a", 0, 0.2847, 0.0177], ["Se", "4a", 0, 0.3125, 0.32], ["Se", "4a", 0, 0.3585, 0.6843], ["Se", "4a", 0, 0.4957, 0.914]], "relaxed_in": "r²SCAN+rVV10", "starting_structure": "a measured one from the Crystallography Open Database"}, "values": {"band_gap_by_LC-ωPBE_in_eV": 6.05}, "notes_on_the_results": {"notes": ["Band gap (LC-ωPBE): 6.05 eV, indirect, from a point near k = (0.26, 1, 0) to Γ. The least direct gap is 6.54 eV, at Γ. Spin–orbit coupling, which is left out, may narrow this gap. In our tests on 266 insulators with bismuth, pooled over methods from PBE and r²SCAN to hybrids and G₀W₀, it took 0.45 eV off the gap in the median, and up to 1.7. r²SCAN+rVV10's own gap is 1.41 eV, and its least direct gap is 1.66 eV. Here k is in the reciprocal axes of the conventional cell."]}, "run_times": {"this_calculation": ["LC-ωPBE single point (18 atoms, 24 k-points): 1.8 min on 32 vCPUs (AMD EPYC).", "The DFT code, double-range-separated hybrid single point with band energies (18 atoms, 24 k-points, bands at 4 k-points): 3.2 min on 32 vCPUs (AMD EPYC).", "Together these used 2.7 vCPU-hours."]}}